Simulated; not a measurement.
{"formula": "KNiAsO4", "space_group": "R-3", "property": "phonon spectrum", "method": {"name": "harmonic phonons by finite displacements in r²SCAN+U", "program": "The DFT code for the forces and phonopy 4.13 for the interpolation, with our own scripts for the force constants and sums", "known_error": "In our tests of r²SCAN on magnetic insulators, mostly with a U, the highest optical frequency at Γ, without any longitudinal shift, was typically 1% from the measured one and at worst 35% (17 crystals), and the entropy, which lacks the spins' part, up to 22% too low (4)."}, "notes": ["The force constants are from frozen waves at 8 distinct wavevectors, on a superlattice that is at least 9 Å across.", "Its magnetic state has less symmetry than its space group, as has any distortion that comes with it, which can split modes, and where it makes two kinds of one named point, the softer is listed.", "The LO–TO splitting is from Born charges and ε∞ found by perturbation theory with PBEsol+U, on the crystal as relaxed in PBEsol+U, with a U of 6.2 eV on Ni, so the longitudinal modes and the highest frequency are less sure than the rest.", "The optical frequencies at Γ are without the shift of the longitudinal modes.", "On a superlattice under 10 Å across the displacements may be off by 5% or more, since it has few of the long waves on which they rest.", "The sums over the modes are given whether or not the crystal survives to each temperature, and leave out anharmonicity, thermal expansion and the spins' part.", "An instability between the calculated wavevectors could be missed, as could a weak one to a uniform strain.", "The Debye temperature is that of a Debye spectrum with the same mean frequency, and can lie far from the usual one, which rests on the sound waves.", "The dispersion's lines are in the reciprocal axes of the conventional cell, and run from Γ up to the wave that doubles the primitive cell. A point with * is interpolated, which is least sure for the lowest branches, and can make a real mode imaginary. At ζ = 0 the longitudinal modes have their shift for that direction. On a superlattice under 10 Å across, a low mode with * can be off by half or more, as one was in our test of HfVGe. The moments make some equivalent directions unlike. Each line is only one of those, and its indices don't say which.", "Wavevectors q are in the reciprocal axes of the conventional cell.", "The remaining notes are on the crystal's structure and ground state.", "In our tests on oxides of divalent Mn or Ni, the gap in r²SCAN with a U was mostly too narrow, by up to 1.8 eV.", "r²SCAN+U can choose the wrong magnetic order, or give one to a crystal that really has none."], "structure": {"cell": {"a": 4.993, "c": 28.644}, "sites": [["K", "6c", 0, 0, 0.2112], ["Ni", "6c", 0, 0, 0.3347], ["As", "6c", 0, 0, 0.0606], ["O", "6c", 0, 0, 0.1189], ["O", "18f", 0.0052, 0.3441, 0.6249]], "relaxed_in": "r²SCAN+U (U = 2.4 eV on Ni)", "starting_structure": "a calculated one from the Materials Project"}, "values": {"has_imaginary_modes": false, "highest_frequency_cm-1": 899, "optical_frequencies_at_gamma_cm-1": [100, 100, 112, 112, 152, 152, 165, 167, 177, 187, 188, 188, 189, 210, 251, 253, 267, 267, 268, 364, 365, 383, 385, 385, 398, 435, 450, 450, 450, 450, 451, 743, 743, 754, 755, 771, 800, 848, 891], "highest_longitudinal_frequency_at_gamma_cm-1": 896, "frequencies_at_zone_boundary_cm-1": {"q = (0, 0, 3/2)": [27, 27, 71, 86, 86, 120, 120, 152, 152, 152, 168, 176, 186, 187, 189, 189, 232, 251, 253, 267, 267, 270, 364, 365, 383, 385, 385, 424, 441, 450, 450, 450, 451, 451, 743, 743, 754, 755, 792, 800, 891, 899], "q = (1/2, 0, 1/2)": [85, 99, 105, 112, 115, 123, 138, 144, 156, 158, 161, 168, 179, 190, 200, 201, 210, 236, 238, 248, 268, 272, 350, 352, 370, 374, 380, 403, 406, 431, 470, 478, 482, 484, 747, 751, 770, 780, 781, 826, 849, 860], "q = (0, 1/2, 1)": [92, 102, 104, 107, 123, 134, 134, 139, 143, 157, 161, 165, 186, 192, 200, 202, 209, 240, 240, 245, 268, 271, 350, 354, 370, 373, 381, 403, 405, 430, 470, 479, 481, 483, 746, 751, 768, 780, 783, 825, 855, 855]}, "dispersion_cm-1": {"(ζ, 0, 0)": {"ζ = 0": [0, 0, 0, 100, 100, 112, 117, 152, 152, 165, 167, 177, 187, 188, 189, 203, 210, 251, 253, 267, 268, 279, 364, 365, 383, 385, 388, 398, 435, 450, 450, 450, 451, 495, 743, 754, 755, 771, 800, 813, 848, 891], "ζ = 3/4*": [58, 66, 95, 102, 112, 124, 126, 144, 154, 157, 160, 170, 185, 190, 198, 204, 209, 240, 243, 257, 269, 277, 358, 363, 366, 380, 397, 398, 405, 442, 461, 463, 477, 488, 743, 753, 761, 774, 786, 813, 863, 877], "ζ = 3/2": [92, 102, 104, 107, 123, 134, 134, 139, 143, 157, 161, 165, 186, 192, 200, 202, 209, 240, 240, 245, 268, 271, 350, 354, 370, 373, 381, 403, 405, 430, 470, 479, 481, 483, 746, 751, 768, 780, 783, 825, 855, 855]}, "(ζ, ζ, 0)": {"ζ = 0": [0, 0, 0, 100, 100, 112, 117, 152, 152, 165, 167, 177, 187, 188, 189, 203, 210, 251, 253, 267, 268, 279, 364, 365, 383, 385, 388, 398, 435, 450, 450, 450, 451, 495, 743, 754, 755, 771, 800, 813, 848, 891], "ζ = 1/3*": [94, 110, 111, 119, 121, 124, 130, 133, 141, 147, 150, 167, 182, 189, 194, 225, 227, 233, 234, 247, 249, 285, 332, 358, 373, 379, 380, 403, 403, 429, 466, 466, 490, 490, 746, 747, 778, 782, 802, 803, 851, 855], "ζ = 1/2": [92, 102, 104, 107, 123, 134, 134, 139, 143, 157, 161, 165, 186, 192, 200, 202, 209, 240, 240, 245, 268, 271, 350, 354, 370, 373, 381, 403, 405, 430, 470, 479, 481, 483, 746, 751, 768, 780, 783, 825, 855, 855]}, "(0, 0, ζ)": {"ζ = 0": [0, 0, 0, 100, 100, 112, 112, 152, 152, 167, 177, 187, 188, 188, 189, 195, 210, 251, 253, 267, 267, 269, 364, 365, 383, 385, 385, 422, 440, 450, 450, 450, 451, 451, 743, 743, 754, 755, 791, 800, 891, 896], "ζ = 3/4*": [18, 18, 46, 92, 92, 117, 117, 152, 152, 165, 174, 177, 187, 187, 189, 189, 225, 251, 253, 267, 267, 269, 364, 365, 383, 385, 385, 423, 440, 450, 450, 450, 451, 451, 743, 743, 754, 755, 792, 800, 891, 897], "ζ = 3/2": [27, 27, 71, 86, 86, 120, 120, 152, 152, 152, 168, 176, 186, 187, 189, 189, 232, 251, 253, 267, 267, 270, 364, 365, 383, 385, 385, 424, 441, 450, 450, 450, 451, 451, 743, 743, 754, 755, 792, 800, 891, 899]}}, "density_of_states": {"bin_width_cm-1": 50, "percent_of_modes": [1, 5, 15, 14, 12, 6, 1, 12, 6, 10, 0, 0, 0, 0, 3, 9, 3, 4]}, "mean_frequency_cm-1": 360, "mean_frequency_by_element_cm-1": {"K": 130, "Ni": 226, "As": 330, "O": 459}, "debye_temperature_of_the_mean_frequency_K": 691, "widest_gap_cm-1": 244, "branch_groups": [{"branches": 22, "range_cm-1": [0, 285], "kinetic_energy_percent": {"O": 32, "K": 27, "Ni": 24, "As": 18}}, {"branches": 12, "range_cm-1": [332, 498], "kinetic_energy_percent": {"O": 85}}, {"branches": 6, "range_cm-1": [742, 826], "kinetic_energy_percent": {"O": 86, "As": 14}}, {"branches": 2, "range_cm-1": [848, 899], "kinetic_energy_percent": {"O": 83, "As": 17}}], "zero_point_energy_meV_per_atom": 67.0, "vibrational_free_energy_meV_per_atom": {"50 K": 67, "100 K": 65, "200 K": 55, "298 K": 37, "600 K": -53, "1000 K": -227}, "vibrational_entropy_J_per_K_mol_atoms": {"50 K": 1.3, "100 K": 5.4, "200 K": 13.8, "298 K": 20.7, "600 K": 35.6, "1000 K": 47.6}, "isochoric_heat_capacity_J_per_K_mol_atoms": {"50 K": 3.2, "100 K": 8.8, "200 K": 15.5, "298 K": 19.0, "600 K": 23.0, "1000 K": 24.2}, "isochoric_specific_heat_at_298_K_J_per_g_K": 0.562, "mean_on_site_force_constant_N_per_m": {"K": 43, "Ni": 206, "As": 761, "O": 252}, "rms_displacement_along_one_axis_at_298_K_Å": {"K": 0.12, "Ni": 0.076, "As": 0.071, "O": 0.093}, "rms_displacement_along_one_axis_at_0_K_Å": {"K": 0.06, "Ni": 0.04, "As": 0.035, "O": 0.058}, "rms_displacement_by_axis_at_298_K_Å": {"K": {"c": 0.1, "perpendicular to c": 0.129}, "Ni": {"c": 0.084, "perpendicular to c": 0.071}, "As": {"c": 0.07, "perpendicular to c": 0.071}, "O": {"c": 0.093, "perpendicular to c": 0.092}}}, "ground_state": {"method": "r²SCAN+U", "program": "dft", "energy_above_hull_meV_per_atom": 0, "magnetic_order": "antiferromagnetic"}, "notes_on_the_results": {"notes": ["The zone's boundary is listed only where a wave doubles the cell. The softest mode there has 33% of its kinetic energy on As, 28% on O, 28% on Ni and 10% on K, and moves the atoms mostly perpendicular to c.", "The forces are those of its calculated antiferromagnetic order at 0 K."]}, "run_times": {"this_property": ["r²SCAN+U single point, 190 runs (spin-polarised): from 19 s (28 atoms, 48 k-points) to 97 s (56 atoms, 24 k-points) on 16 vCPUs (AMD EPYC), summing to 2.2 h.", "PBEsol+U single point, 2 runs (28 atoms, spin-polarised): 9 s (24 k-points) and 24 s (112 k-points) on 16 vCPUs (AMD EPYC).", "PBEsol+U relaxation (28 atoms, 24 k-points, spin-polarised, 5 steps): 19 s on 16 vCPUs (AMD EPYC).", "PBEsol+U single point with band energies, 2 runs (28 atoms, 112 k-points, spin-polarised): 39 s (bands at 25 k-points) and 52 s (bands at 120 k-points) on 16 vCPUs (AMD EPYC).", "PBEsol+U DFPT permittivity and Born charges with their ground state (28 atoms, 24 k-points, further k-points of its own for the field's response, spin-polarised): 62 s on 16 vCPUs (AMD EPYC).", "phonopy, phonon spectrum and thermal properties from given force constants (14 atoms): 9 s on 4 vCPUs (AMD EPYC).", "phonopy, phonon density of states from given force constants (14 atoms): 5 s on 4 vCPUs (AMD EPYC).", "phonopy, phonon dispersion from given force constants (14 atoms): 2 s on 4 vCPUs (AMD EPYC).", "Together these used 35 vCPU-hours."]}}